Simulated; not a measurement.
{"formula": "TlInTe2", "space_group": "I4/mcm", "property": "the gap and the moments in a hybrid functional", "method": {"name": "a hybrid functional, starting from the crystal as relaxed in r²SCAN+rVV10", "program": "dft", "settings": {"hybrid": "PBE0"}, "run_in": "PBE0", "as_run": ["The DFT code calculated the crystal as relaxed in r²SCAN+rVV10, with no atom moved, in PBE0, which has 25% exact exchange at every range, with the rest of exchange and correlation from PBE."], "in_general": "Bands and any moments are made self-consistent in the hybrid from the ground state's magnetic order, with atoms held and without spin–orbit coupling. The less a crystal screens, the more exact exchange it needs. In our tests against 125 nonmagnetic solids' measured gaps, HSE06 was mostly nearer where PBE0 gave under 5 eV, which averaged 0.5 too wide. PBE0 was nearer above. Beyond 6.5 eV both fell short. The DFT code gives the levels and the moments, and our own scripts find the band edges among them.", "caveats": ["Spin–orbit coupling, which is left out, may narrow this gap. In our tests on 202 insulators with thallium, pooled over methods from PBE and r²SCAN to hybrids and G₀W₀, it took 0.15 eV off the gap in the median, and up to 1.0."]}, "notes": ["The DFT code calculated the crystal as relaxed in r²SCAN+rVV10, with no atom moved, in PBE0, which has 25% exact exchange at every range, with the rest of exchange and correlation from PBE."], "structure": {"cell": {"a": 8.525, "c": 7.22}, "sites": [["Tl", "4a", 0, 0, 0.25], ["In", "4b", 0, 0.5, 0.25], ["Te", "8h", 0.1803, 0.6803, 0]], "relaxed_in": "r²SCAN+rVV10", "starting_structure": "a measured one from the Crystallography Open Database"}, "values": {"band_gap_by_PBE0_in_eV": 1.51}, "notes_on_the_results": {"notes": ["Band gap (PBE0): 1.51 eV, indirect, from the zone-boundary point k = (1, 0, 0) to a point near k = (0.5, 0.5, 0.26). The least direct gap is 1.66 eV, at a point near k = (1, 0, 0.11). Spin–orbit coupling, which is left out, may narrow this gap. In our tests on 202 insulators with thallium, pooled over methods from PBE and r²SCAN to hybrids and G₀W₀, it took 0.15 eV off the gap in the median, and up to 1.0. r²SCAN+rVV10's own gap is 0.71 eV, and its least direct gap is 0.93 eV. Here k is in the reciprocal axes of the conventional cell."]}, "run_times": {"this_calculation": ["PBE0 single point (8 atoms, 4×4×4 k-mesh): 26 s on 16 vCPUs (AMD EPYC).", "PBE0 single point with band energies (8 atoms, 4×4×4 k-mesh, bands at 4 k-points): 41 s on 16 vCPUs (AMD EPYC).", "Together these used 18 vCPU-minutes."]}}